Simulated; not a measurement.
{"reaction": "InH2(OiPr) → InH + iPrOH", "what": "Reductive elimination of H–OiPr from dihydrido(isopropoxo)indium, in the gas", "ligands": {"OiPr": "isopropoxo"}, "about": "Each species is calculated as one uncharged molecule in vacuum, in its lowest form found, whatever its form in a real solid, liquid or vapour. Molecules are chosen to fill series, and some have never been made.", "series": ["Reductive elimination of H–OiPr from MH2(OiPr), in the gas", "Reductive elimination of H–X from InH2X, in the gas"], "method": {"program": "The DFT code, in Gaussian basis sets, with all electrons and scalar relativity (X2C).", "structures": "Shapes, conformers and spins were searched with the learned potential OrbMol-v2. The lowest few of each spin were then relaxed in PBE0-D3(BJ), which also gave the harmonic vibrations. That used x2c-TZVPPall on C and H, and the energies' basis on other atoms.", "energies": "Single points on those structures, each with a search for lower electronic states, in x2c-TZVPPall (quadruple zeta from K on) with added diffuse functions, and with no counterpoise correction. Open shells are unrestricted, and so is a singlet where that lowers it. Each species has the spin that is lowest in ωB97M-V, which is the main method. ωB97M(2) is a double hybrid.", "CCSD(T)": "On restricted Hartree–Fock orbitals, in x2c-TZVPPall, plus MP2's change on going to x2c-QZVPPall with added diffuse functions. Hf to Hg instead have cc-pwCVTZ-PP and cc-pwCVQZ-PP, with core potentials. The valence is correlated, with any shells just under it, and the rest is frozen. It isn't extrapolated to a complete basis.", "thermal_terms": "An ideal gas at 1 bar, of rigid rotors with PBE0-D3(BJ)'s unscaled harmonic vibrations. The entropy of modes under about 100 cm⁻¹ is damped by Grimme's formula. Only one conformer counts, so entropies and free energies of floppy molecules are rough. All the methods share these terms, and the spin–orbit shift.", "charges_and_bond_orders": "Intrinsic charges and spin populations come from the DFT code's own form of intrinsic atomic orbitals, and bond orders are Wiberg–Mayer indices in similar orbitals.", "spin_orbit_coupling": "Its shift is that of self-consistent two-component PBE0, in a triple-zeta basis with spin–orbit core potentials on heavy atoms. A light degenerate radical has its first-order lowering instead, and a free F, Cl or Br atom has its hydride's shift plus that lowering (an atom's from the DFT code's built-in PBE atom)."}, "check_against_measurements": "This reaction counts as unchecked, as the check had too few cases like it. On 16 measured enthalpies of reductive elimination (of H2, CH4, SiH4 or a halogen, mostly from groups 13 and 14), ωB97M-V is off by a mean of 11 kJ/mol (3.7%), and passes the marks that were set beforehand.", "check_of_the_search": "Of 139 random reactions that were searched again, with 2.5 times the effort and other random starts, 0 of 263 species and 2 of 32 saddles came out over 4 kJ/mol lower. The largest fall in a barrier was 41 kJ/mol (13%). The reaction enthalpies moved by a mean of 0.1 kJ/mol (0.04%). That leaves out 1 whose repeat hadn't ended.", "products_less_reactants": {"enthalpy_at_298_K_kJ_per_mol": {"ωB97M-V": 43.2, "PBE0-D3(BJ)": 38.7, "r²SCAN-D4": 55.1, "ωB97M(2)": 44.7, "CCSD(T)": 32.9}, "agreement": "The 5 values agree on its sign. They span 22 kJ/mol, or 51% of ωB97M-V's.", "its_parts_kJ_per_mol": {"ωB97M-V electronic energy": 35.9, "spin–orbit shift": 0.0, "PBE0-D3(BJ) zero-point energy": 5.7, "heating to 298 K": 1.6}, "PBE0-D3(BJ)_entropy_at_298_K_J_per_mol_K": 138, "ωB97M-V_Gibbs_energy_at_1_bar_kJ_per_mol": {"298 K": 2, "500 K": -27, "700 K": -55}, "D3(BJ)_dispersion's_part_of_PBE0's_value_kJ_per_mol": 6.5}, "barrier": {"path": "One step, in the reactant's spin, in which a hydrogen moves from the centre to the ligand, which leaves. No other mechanism was searched, and one may be faster.", "search": "It's the lowest found in 24 tries with the learned potential OrbMol-v2, refined in PBE0-D3(BJ). Only the potential's own saddle, which lies close by, was followed downhill to both sides.", "check_against_measurements": "This reaction counts as unchecked, as the check had too few cases like it. A check on 9 measured activation energies (of β-hydride elimination from alkyls of B, Al and Ga, and of the decay of SiH4, Si2H6 and GeH4) missed its marks, as only 5 gave a saddle in PBE0. With ωB97M-V added for such saddles, 9 of the same cases give one, and ωB97M-V is off by a mean of 10 kJ/mol (6.3%), and most on Si2H6, whose saddle lies under its products. Its changes between like molecules are 83% off, and too few are clear for a verdict.", "from_the_separate_reactants_to_the_saddle_without_tunnelling": {"enthalpy_at_298_K_kJ_per_mol": {"ωB97M-V": 187.0, "PBE0-D3(BJ)": 170.0, "r²SCAN-D4": 162.2, "ωB97M(2)": 185.0, "CCSD(T)": 176.6}, "agreement": "The 5 values agree on its sign. They span 25 kJ/mol, or 13% of ωB97M-V's.", "its_parts_kJ_per_mol": {"ωB97M-V electronic energy": 193.1, "spin–orbit shift": 0.0, "PBE0-D3(BJ) zero-point energy": -5.7, "heating to 298 K": -0.4}, "PBE0-D3(BJ)_entropy_at_298_K_J_per_mol_K": 3, "ωB97M-V_Gibbs_energy_at_1_bar_kJ_per_mol": {"298 K": 186, "500 K": 187, "700 K": 188}, "D3(BJ)_dispersion's_part_of_PBE0's_value_kJ_per_mol": -1.1}, "saddle_in_PBE0-D3(BJ)": {"imaginary_wavenumber_cm⁻¹": 1322, "breaking": [{"bond": "In–H", "length_Å": 1.775, "order": 0.71}, {"bond": "In–O", "length_Å": 2.175, "order": 0.64}], "forming": [{"bond": "O–H", "length_Å": 1.498, "order": 0.23}], "moving_hydrogen's_intrinsic_charge_e": 0.11, "centre's_intrinsic_charge_e": 0.52, "atoms_Å": "In 0.000 0.000 0.000; H 1.147 0.809 -1.029; H -0.975 -0.347 1.442; C 0.035 3.287 2.126; C -0.439 1.961 2.690; C 0.646 1.280 3.507; O -0.878 1.136 1.634; H 0.348 3.966 2.922; H -0.761 3.766 1.555; H 0.889 3.130 1.459; H -1.300 2.148 3.347; H 1.534 1.111 2.890; H 0.942 1.895 4.360; H 0.297 0.317 3.883"}}, "rates": {"method": "Transition-state theory for this one path, with no tunnelling or recrossing. It's capped where the step or its reverse would outrun the collisions of hard spheres 5 Å across. It's the forward rate alone, in the high-pressure limit, so a small molecule at a reactor's pressure can be far slower, and a surface far faster. The rates aren't checked against measurements, and an error of 10 kJ/mol changes one 8-fold at 300 °C. The methods share their entropies, whose error can be tenfold too, and isn't in the spread.", "200 °C": {"log10_of_the_rate_per_s": {"ωB97M-V": -7.6, "PBE0-D3(BJ)": -5.7, "r²SCAN-D4": -4.8, "ωB97M(2)": -7.4, "CCSD(T)": -6.4}, "spread_across_methods_in_powers_of_ten": 2.7, "in_ωB97M-V": {"set_by": "the saddle", "ΔH_kJ_per_mol": 186, "log10_of_the_prefactor_of_exp(−ΔH/RT)_per_s": 13.0}}, "300 °C": {"log10_of_the_rate_per_s": {"ωB97M-V": -4.0, "PBE0-D3(BJ)": -2.4, "r²SCAN-D4": -1.7, "ωB97M(2)": -3.8, "CCSD(T)": -3.0}, "spread_across_methods_in_powers_of_ten": 2.3, "in_ωB97M-V": {"set_by": "the saddle", "ΔH_kJ_per_mol": 186, "log10_of_the_prefactor_of_exp(−ΔH/RT)_per_s": 13.0}}, "400 °C": {"log10_of_the_rate_per_s": {"ωB97M-V": -1.4, "PBE0-D3(BJ)": -0.1, "r²SCAN-D4": 0.5, "ωB97M(2)": -1.2, "CCSD(T)": -0.6}, "spread_across_methods_in_powers_of_ten": 1.9, "in_ωB97M-V": {"set_by": "the saddle", "ΔH_kJ_per_mol": 185, "log10_of_the_prefactor_of_exp(−ΔH/RT)_per_s": 13.0}}}, "species": [{"species": "InH2(OiPr)", "name": "dihydrido(isopropoxo)indium", "formula": "C3H9InO", "spin": "singlet", "starts_relaxed": {"by the learned potential": 32, "by DFT, until clearly higher": 2}, "in_PBE0-D3(BJ)": {"bonds_to_the_centre": [{"ligand": "H", "count": 1, "distances_Å": {"In–H": 1.715}, "bond_order": 0.91, "relaxed_force_constant_N_per_m": 193, "ligand's_intrinsic_charge_e": -0.18}, {"ligand": "H", "count": 1, "distances_Å": {"In–H": 1.704}, "bond_order": 0.93, "relaxed_force_constant_N_per_m": 203, "ligand's_intrinsic_charge_e": -0.17}, {"ligand": "OiPr", "count": 1, "distances_Å": {"In–O": 1.987}, "bond_order": 0.81, "relaxed_force_constant_N_per_m": 292, "ligand's_intrinsic_charge_e": -0.49}], "angles_degrees": {"H–In–H": [136], "H–In–O": [112]}, "centre's_charge_e": {"intrinsic": 0.83, "Bader": 1.32}, "dipole_moment_D": 1.56, "highest_filled_level_eV": -7.33, "orbital_gap_eV": 5.79, "zero_point_energy_kJ_per_mol": 286.9, "entropy_at_298_K_J_per_mol_K": 374, "strongest_harmonic_infrared_bands_[cm⁻¹,km/mol]": [[545, 204], [1164, 128], [1834, 108], [1875, 172], [3124, 115]], "atoms_Å": "In 0.000 0.000 0.000; H -0.891 -0.231 1.447; H -0.116 -0.545 -1.611; C 1.825 3.306 1.359; C 1.889 1.795 1.496; C 3.270 1.332 1.923; O 1.561 1.202 0.262; H 2.082 3.800 2.299; H 0.822 3.623 1.066; H 2.524 3.637 0.588; H 1.172 1.493 2.278; H 4.006 1.614 1.166; H 3.561 1.779 2.876; H 3.295 0.246 2.030"}}, {"species": "InH", "name": "indium monohydride", "formula": "HIn", "spin": "singlet", "spins_tried": ["singlet", "triplet"], "starts_relaxed": {"by the learned potential": 14, "by DFT, until clearly higher": 2}, "in_PBE0-D3(BJ)": {"bonds_to_the_centre": [{"ligand": "H", "count": 1, "distances_Å": {"In–H": 1.851}, "bond_order": 0.94, "relaxed_force_constant_N_per_m": 124, "ligand's_intrinsic_charge_e": -0.24}], "centre's_charge_e": {"intrinsic": 0.24, "Bader": 0.5}, "dipole_moment_D": 0.8, "highest_filled_level_eV": -5.7, "orbital_gap_eV": 3.95, "zero_point_energy_kJ_per_mol": 8.7, "entropy_at_298_K_J_per_mol_K": 208, "strongest_harmonic_infrared_bands_[cm⁻¹,km/mol]": [[1454, 933]], "atoms_Å": "In 0.000 0.000 0.000; H -0.971 0.899 1.295"}}, {"species": "iPrOH", "name": "isopropanol", "formula": "C3H8O", "smiles": "CC(C)O", "spin": "singlet"}], "run_times": ["search over shapes, conformers and spins, with the learned potential OrbMol-v2, 3 runs (2 to 14 atoms): 8 to 67 s each on 4 vCPUs (AMD EPYC).", "PBE0-D3(BJ) relaxations and vibrations, in the DFT code, 3 runs (2 to 14 atoms): 21 to 240 s each on 4 vCPUs (AMD EPYC).", "single points in four functionals, with PBE0's charges and bond orders, in the DFT code, 4 runs (2 to 14 atoms): 29 to 159 s each on 4 vCPUs (AMD EPYC).", "PBE0 single points without and with spin–orbit coupling, in the DFT code, 4 runs (2 to 14 atoms): 4 to 14 s each on 4 vCPUs (AMD EPYC).", "CCSD(T) in a triple-zeta basis, and MP2 in a quadruple-zeta one, in the DFT code, 2 runs (14 atoms): 72 to 75 s each on 16 vCPUs (AMD EPYC, Intel Xeon).", "CCSD(T) in a triple-zeta basis, and MP2 in a quadruple-zeta one, in the DFT code (2 atoms): 6 s on 4 vCPUs (AMD EPYC).", "CCSD(T) in a triple-zeta basis, and MP2 in a quadruple-zeta one, in the DFT code (12 atoms): 17 s on 8 vCPUs (AMD EPYC).", "search for the saddle point, with the learned potential OrbMol-v2 (14 atoms): 213 s on 4 vCPUs (AMD EPYC).", "PBE0-D3(BJ) saddle search and vibrations, in the DFT code (14 atoms): 155 s on 4 vCPUs (AMD EPYC)."]}